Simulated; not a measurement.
{"material": "amorphous Zr₀.₈Hf₀.₂O₂ on 4H-SiC", "family": "amorphous insulators on GaN and silicon carbide", "design": {"channel": "4H-SiC", "host": "Zr", "guest": "Hf", "share": 0.2, "nitrogen": 0}, "what": "one cell of amorphous Zr₀.₈Hf₀.₂O₂", "formula": "Hf7Zr28O70", "method": "Quenched from the melt with the learned potential PET-MAD, which also gave the vibrations, and relaxed with its cell in r²SCAN (our DFT code). The gap with vibrations is from one snapshot, so its difference from the gap at rest is noisy. A gap is at Γ. It passes over one filled level for every 20 anions, and up to as many empty ones that are spread over fewer than ten atoms. The optical permittivity is from r²SCAN in VASP.", "check_against_measurements": {"summary": "Barriers for holes were compared with 18 photoemission values from three groups, mostly of simple oxides on GaN. A change of insulator within one group's values was 0.63 eV off, against 1.03 eV for predicting no change, but among the metal oxides alone it was hardly better than predicting no change. Barriers for electrons failed the same check (1.6 eV off, no better than no change), and oxynitrides, the interface's own dipole and the other properties are unchecked.", "properties": {"barrier for holes": {"bar": "missed, with an error in a change of 0.63 eV, where 0.5 was allowed and predicting no change gives 1.03", "least_change_taken_as_resolved": "0.65 eV"}}, "failed": {"barrier for electrons": "an error in a change of 1.63 eV, against a bar of 0.50 and 1.60 for predicting no change"}}, "known_limit": "Against 12 measured cases on GaN and SiC, ten of this method's conduction edges were within about 0.8 eV, as often high as low. MgO's was about 3 eV too low, and that of an oxide of Al and Ti 1.5 eV too high. So a change in the barrier for electrons between insulators was no better than predicting none.", "caveats": ["By our own rule, a cell is partly crystallised if its cations' strongest Bragg peak is over half a perfect crystal's. Glassy ones have 0.15 to 0.4 of it, and some lie between.", "The hybrid's gaps of these glasses can miss those of real films by about 2 eV either way. Silica's is 9.9 eV against a measured 8.9 (Afanas'ev and Stesmans, 2000), and MgO's barriers on GaN are 2.3 eV for holes and 0.1 for electrons, against a measured 1.2 and 2.8 (Supardan and colleagues, 2019)."], "quench_ps": 14.7, "partly_crystallised": false, "density_g_cm3": 6.207, "optical_permittivity_zz": 4.669, "gap_ev": {"r2scan": 4.256, "hse06": 5.341, "dielectric_dependent_pbe0": 5.767, "dielectric_dependent_pbe0_with_vibrations": 5.426}, "cations": {"Hf": {"anions_around": 6.429, "median_bond_angstrom": 2.103}, "Zr": {"anions_around": 6.679, "median_bond_angstrom": 2.144}}, "largest_force_left_ev_angstrom": 0.092, "structure_from_learned_potential": {"lattice_angstrom": [[10.957, 0.0, 0.0], [0.0, 10.957, 0.0], [0.0, 0.0, 10.957]], "sites_fractional": [["Hf", 0.0629, 0.6159, 0.1489], ["O", 0.2421, 0.8609, 0.8039], ["O", 0.9143, 0.7043, 0.2191], ["Zr", 0.4911, 0.4691, 0.3006], ["O", 0.6759, 0.6139, 0.1244], ["O", 0.1907, 0.5408, 0.0139], ["O", 0.4021, 0.1278, 0.5639], ["O", 0.7847, 0.256, 0.1124], ["O", 0.7974, 0.8055, 0.4085], ["O", 0.2129, 0.3163, 0.0404], ["O", 0.0083, 0.2341, 0.0013], ["O", 0.949, 0.9762, 0.586], ["O", 0.4188, 0.5838, 0.173], ["O", 0.5778, 0.3889, 0.1453], ["Zr", 0.797, 0.2499, 0.6473], ["Hf", 0.417, 0.9321, 0.5606], ["Zr", 0.7457, 0.6558, 0.2965], ["O", 0.3951, 0.7461, 0.5627], ["Hf", 0.3892, 0.5715, 0.6169], ["Zr", 0.5893, 0.2036, 0.0832], ["O", 0.2561, 0.364, 0.6088], ["Zr", 0.8464, 0.2032, 0.9295], ["Zr", 0.2047, 0.4406, 0.4232], ["O", 0.8298, 0.0439, 0.0166], ["O", 0.4132, 0.2416, 0.0965], ["O", 0.4986, 0.4001, 0.6175], ["O", 0.8509, 0.5678, 0.4593], ["Zr", 0.3495, 0.2371, 0.7356], ["O", 0.0355, 0.7532, 0.477], ["O", 0.0546, 0.7606, 0.7276], ["O", 0.3717, 0.5213, 0.434], ["O", 0.3807, 0.0643, 0.2703], ["Zr", 0.6155, 0.0374, 0.7902], ["Zr", 0.1744, 0.1377, 0.9748], ["O", 0.9327, 0.2995, 0.7828], ["Zr", 0.0752, 0.4069, 0.9354], ["O", 0.3036, 0.4098, 0.2471], ["O", 0.4924, 0.5416, 0.9567], ["O", 0.231, 0.9606, 0.0249], ["Zr", 0.8485, 0.1007, 0.2035], ["Hf", 0.9077, 0.3974, 0.3818], ["O", 0.3399, 0.7371, 0.9699], ["Hf", 0.9578, 0.8958, 0.9858], ["Zr", 0.2937, 0.2241, 0.2444], ["Zr", 0.5419, 0.2396, 0.5227], ["Zr", 0.5125, 0.7071, 0.0698], ["O", 0.7848, 0.1138, 0.7777], ["Zr", 0.707, 0.7198, 0.8131], ["O", 0.3141, 0.0972, 0.8521], ["O", 0.8185, 0.6442, 0.6722], ["Zr", 0.7678, 0.9439, 0.5318], ["Zr", 0.1005, 0.9464, 0.7001], ["Zr", 0.0426, 0.1136, 0.4462], ["Zr", 0.7015, 0.528, 0.5682], ["O", 0.5722, 0.6035, 0.6965], ["O", 0.7269, 0.4057, 0.7072], ["O", 0.8291, 0.8048, 0.9102], ["O", 0.6766, 0.3125, 0.9336], ["O", 0.3084, 0.5807, 0.7722], ["O", 0.574, 0.9398, 0.4593], ["O", 0.8044, 0.4718, 0.251], ["O", 0.1989, 0.6054, 0.5418], ["O", 0.879, 0.017, 0.3726], ["O", 0.0649, 0.4912, 0.2978], ["O", 0.1697, 0.1129, 0.1702], ["O", 0.5666, 0.8048, 0.9127], ["O", 0.2287, 0.9143, 0.5659], ["O", 0.4298, 0.8827, 0.1206], ["Zr", 0.3826, 0.9114, 0.917], ["O", 0.5506, 0.2019, 0.7291], ["O", 0.6546, 0.0784, 0.2179], ["O", 0.9446, 0.2273, 0.3044], ["O", 0.9416, 0.2494, 0.5384], ["O", 0.476, 0.2885, 0.3617], ["O", 0.0435, 0.0157, 0.8711], ["O", 0.6949, 0.1197, 0.5505], ["O", 0.0668, 0.5091, 0.773], ["O", 0.464, 0.9452, 0.7343], ["O", 0.731, 0.3524, 0.4833], ["O", 0.0642, 0.7446, 0.0069], ["O", 0.4111, 0.3504, 0.8678], ["O", 0.7172, 0.5521, 0.8996], ["O", 0.9648, 0.9447, 0.1655], ["Zr", 0.7504, 0.4586, 0.0665], ["Zr", 0.9972, 0.6234, 0.6117], ["O", 0.0345, 0.4467, 0.5289], ["O", 0.6125, 0.7858, 0.2348], ["O", 0.61, 0.5734, 0.4048], ["O", 0.9469, 0.4921, 0.0447], ["Zr", 0.225, 0.7659, 0.4503], ["O", 0.1729, 0.2765, 0.8202], ["Zr", 0.5302, 0.9392, 0.2769], ["Zr", 0.1941, 0.6879, 0.8618], ["Zr", 0.3646, 0.4349, 0.046], ["Hf", 0.9692, 0.8467, 0.3297], ["O", 0.1258, 0.1339, 0.6238], ["O", 0.5539, 0.0643, 0.9578], ["O", 0.7023, 0.8852, 0.6918], ["O", 0.1537, 0.7546, 0.2569], ["Hf", 0.0816, 0.3164, 0.6626], ["O", 0.3606, 0.8595, 0.3578], ["O", 0.1208, 0.9638, 0.3604], ["Zr", 0.5735, 0.4381, 0.8195], ["Zr", 0.2489, 0.9371, 0.2081], ["O", 0.175, 0.2518, 0.3964]]}, "structure_after_r2scan": {"lattice_angstrom": [[10.832, 0.052, 0.072], [0.052, 11.153, 0.146], [0.072, 0.146, 10.905]], "sites_fractional": [["Hf", 0.0597, 0.6122, 0.148], ["O", 0.2843, 0.8853, 0.79], ["O", 0.9072, 0.7075, 0.2092], ["Zr", 0.5016, 0.4562, 0.3152], ["O", 0.6798, 0.6059, 0.1186], ["O", 0.197, 0.5517, 0.0169], ["O", 0.3776, 0.1053, 0.6131], ["O", 0.7758, 0.2432, 0.1024], ["O", 0.7795, 0.8056, 0.3982], ["O", 0.2237, 0.3235, 0.0273], ["O", 0.0067, 0.2477, 0.9883], ["O", 0.9353, 0.9725, 0.5836], ["O", 0.4263, 0.5722, 0.1841], ["O", 0.5736, 0.3875, 0.137], ["Zr", 0.7592, 0.2518, 0.6324], ["Hf", 0.3992, 0.9227, 0.6333], ["Zr", 0.7416, 0.6558, 0.2859], ["O", 0.3949, 0.76, 0.5536], ["Hf", 0.3919, 0.5885, 0.6232], ["Zr", 0.5795, 0.2114, 0.0557], ["O", 0.2505, 0.3405, 0.5931], ["Zr", 0.8485, 0.1985, 0.9114], ["Zr", 0.2113, 0.4378, 0.4281], ["O", 0.8186, 0.0335, 0.002], ["O", 0.4135, 0.2297, 0.1256], ["O", 0.4327, 0.4288, 0.7097], ["O", 0.8559, 0.5748, 0.434], ["Zr", 0.3658, 0.2552, 0.73], ["O", 0.0345, 0.7573, 0.48], ["O", 0.0741, 0.7676, 0.7381], ["O", 0.3891, 0.5002, 0.4586], ["O", 0.3921, 0.0734, 0.3572], ["Zr", 0.6883, 0.9607, 0.8552], ["Zr", 0.1693, 0.147, 0.9734], ["O", 0.9106, 0.287, 0.7592], ["Zr", 0.0898, 0.418, 0.9322], ["O", 0.3135, 0.3972, 0.2619], ["O", 0.4767, 0.546, 0.9533], ["O", 0.179, 0.9486, 0.008], ["Zr", 0.8293, 0.0928, 0.2009], ["Hf", 0.9113, 0.3941, 0.3806], ["O", 0.3543, 0.7748, 0.9989], ["Hf", 0.9732, 0.904, 0.9827], ["Zr", 0.3056, 0.2086, 0.2744], ["Zr", 0.5224, 0.1484, 0.4924], ["Zr", 0.5157, 0.6909, 0.0675], ["O", 0.7572, 0.1095, 0.7702], ["Zr", 0.727, 0.7005, 0.8023], ["O", 0.326, 0.1141, 0.8766], ["O", 0.8431, 0.636, 0.6674], ["Zr", 0.7537, 0.9389, 0.5237], ["Zr", 0.0818, 0.9574, 0.6884], ["Zr", 0.024, 0.1149, 0.4363], ["Zr", 0.7192, 0.5383, 0.5555], ["O", 0.5826, 0.6165, 0.6892], ["O", 0.7127, 0.4162, 0.6949], ["O", 0.8368, 0.831, 0.8843], ["O", 0.6962, 0.3171, 0.9201], ["O", 0.2885, 0.6211, 0.7675], ["O", 0.5506, 0.9517, 0.4827], ["O", 0.8034, 0.4639, 0.2457], ["O", 0.2078, 0.6091, 0.5296], ["O", 0.8762, 0.0055, 0.3665], ["O", 0.072, 0.4924, 0.2923], ["O", 0.191, 0.1127, 0.1656], ["O", 0.6021, 0.7922, 0.925], ["O", 0.2211, 0.9161, 0.5653], ["O", 0.4031, 0.9681, 0.1272], ["Zr", 0.4008, 0.9532, 0.9317], ["O", 0.5562, 0.2391, 0.6495], ["O", 0.6437, 0.0677, 0.2237], ["O", 0.9275, 0.2196, 0.2965], ["O", 0.9294, 0.248, 0.5287], ["O", 0.4857, 0.2836, 0.376], ["O", 0.0294, 0.0353, 0.8563], ["O", 0.7097, 0.1183, 0.5102], ["O", 0.0635, 0.4912, 0.7614], ["O", 0.5103, 0.9535, 0.7735], ["O", 0.7434, 0.3731, 0.4743], ["O", 0.0558, 0.741, 0.9982], ["O", 0.4627, 0.3128, 0.9118], ["O", 0.725, 0.5487, 0.9011], ["O", 0.9654, 0.9484, 0.1601], ["Zr", 0.7599, 0.4479, 0.0687], ["Zr", 0.0284, 0.6241, 0.627], ["O", 0.0356, 0.4463, 0.5268], ["O", 0.5909, 0.7859, 0.2197], ["O", 0.6097, 0.5788, 0.4038], ["O", 0.9523, 0.4924, 0.041], ["Zr", 0.2256, 0.7823, 0.4459], ["O", 0.1744, 0.2767, 0.8115], ["Zr", 0.5095, 0.9358, 0.2819], ["Zr", 0.2144, 0.7275, 0.8831], ["Zr", 0.376, 0.4232, 0.0635], ["Hf", 0.9634, 0.839, 0.3275], ["O", 0.1092, 0.1276, 0.6132], ["O", 0.5679, 0.0548, 0.9667], ["O", 0.711, 0.863, 0.686], ["O", 0.1361, 0.7561, 0.2476], ["Hf", 0.0697, 0.3056, 0.6544], ["O", 0.3457, 0.8396, 0.3146], ["O", 0.1175, 0.958, 0.3558], ["Zr", 0.5771, 0.4429, 0.8265], ["Zr", 0.222, 0.9278, 0.1912], ["O", 0.156, 0.2523, 0.3896]]}, "run_times": ["r²SCAN and HSE06 on the channel's crystal in our DFT code (8 atoms): 8 s on 16 vCPUs (Intel Xeon).", "melt, quench and vibrations of the glass with PET-MAD, 6 runs (105 atoms): 776 to 2,480 s each on 4 vCPUs (AMD EPYC, Intel Xeon).", "r²SCAN relaxation of the glass in our DFT code, 6 runs (105 atoms): 126 to 591 s each on 16 vCPUs (AMD EPYC, Intel Xeon).", "levels of the glass in our DFT code, once with HSE06 and twice with dielectric-dependent PBE0, 6 runs (105 atoms): 230 to 538 s each on 16 vCPUs (AMD EPYC, Intel Xeon).", "melt and quench of the insulator on the channel with PET-MAD, 10 runs (270 atoms): 775 to 1,828 s each on 16 vCPUs (AMD EPYC, Intel Xeon).", "r²SCAN relaxation of the stack in our DFT code, 10 runs (366 atoms): 192 to 492 s each on 16 vCPUs (AMD EPYC, Intel Xeon)."]}